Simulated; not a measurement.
{"formula": "GeSi", "crystal": "ordered SiGe", "space_group": "F-43m", "property": "how much a point defect lowers the lattice thermal conductivity", "of": {"defect": "Mg on Ge's site", "site": "4a (0, 0, 0)", "charge": 0, "unpaired_electrons": 2, "guest's_distance_from_that_site_in_r²SCAN_Å": 0.0, "masses_amu": {"Mg": 24.3, "Ge": 72.6}, "1e20_per_cm3_as_percent_of_the_atoms": 0.21}, "series": ["Defects on Ge's site in ordered SiGe, at a charge of 0, as scatterers of heat", "Mg on Ge's site in ordered SiGe, at each charge, as a scatterer of heat", "Mg on Ge's site in different crystals, at a charge of 0, as a scatterer of heat"], "method": {"programs": "VASP 6.6.1 for the forces, phono3py 4.13 for three-phonon scattering and the Boltzmann equation, FourPhonon 1.3 for four-phonon scattering, and our own scripts for the sum over the three lowest branches, isotope scattering (by Tamura's formula), relaxations, force constants and T-matrix", "steps": ["The defect's spin and starting structure were taken from a separate search of ours in VASP, among several structures. By that search's energies in r²SCAN, set against HSE06's band edges, this is its stable charge for Fermi levels from 0 to 0.42 eV above the valence-band top, in a gap of 1.09 eV.", "It was relaxed in r²SCAN in supercells of 64 and 216 sites, and from r²SCAN's structure in HSE06 and in PBEsol in 64, each at that method's own lattice constants, with its spin held. Since one k-point can distort a defect in the small supercell, r²SCAN relaxed it there with 4 symmetric ones, and the force that one alone then leaves was taken out of the other two methods' relaxations. Its distances and stretching constants are given for the large supercell in r²SCAN, and for the small one in the other two. ", "In each of those, force constants were calculated for the guest and its first neighbours, and for any far-moved or spin-bearing atoms and their neighbours, by moves of ±0.02 Å, with symmetry used for equivalent atoms. In r²SCAN's small supercell that was done for the nearest 17 atoms, out to about the second neighbours, and every method takes the outer ones' part from there. HSE06 and PBEsol take the change from the small supercell to the large one from r²SCAN. Further out, to about 11 Å, the change in the force constants comes from the defect's strain and the pure crystal's third-order constants.", "Each phonon's rate of scattering is the T-matrix's, which holds to all orders for one defect in an endless crystal (after Mingo and others, 2010). It's averaged over the defect's orientations, multiplied by the concentration, and added to the phonon's other rates. A rate that is given for a frequency is a weighted mean over the phonons within about 12% of it, each scaled to it as the fourth power (or within about 20% and as the square, for the pure crystal's). So near a sharp resonance it can be far from the rate at that very frequency. Mass and bonds interfere, so their separate parts don't add up to the whole. A resonance here is a frequency at which one scattering channel's phase shift rises through an odd multiple of π/2, where that channel scatters as strongly as it can. It may be sharp or very broad, and is counted only if the shift goes on by at least 0.1π before it falls back. The shifts are found with the crystal's spectrum smoothed over about 0.2% of its highest frequency, so a resonance that needs a sharper feature of that spectrum, such as a flat band's edge, isn't counted. In 200 tests on coarser grids of frequencies and wavevectors, 96% gave the same result within 3%. In the others the lowest resonance moved by up to 60%, or was found on only one grid.", "The pure crystal was relaxed in each method, at 0 K and with no thermal expansion. HSE06's was relaxed in r²SCAN with the hybrid's change in the forces and stress added, as found in a supercell of 64 atoms.", "Its harmonic force constants come from moving each atom by ±0.02 Å, in r²SCAN in a supercell of 216 atoms. HSE06's and PBEsol's are those, plus the method's own difference from r²SCAN in 64 atoms. Each supercell has one k-point, away from Γ, and a cutoff of 420 eV. The host's Ge has its d shell in the PAW core. The dipoles' long-range part has VASP's Born charges in PBEsol, and the electronic permittivity in r²SCAN from our DFT code.", "Its third- and fourth-order constants were fitted to the forces in small, randomly shaken supercells, in r²SCAN and in PBEsol. HSE06 has no fit of its own. It takes r²SCAN's, with the third order multiplied by 1.01, the ratio of the two methods' cubic forces in one shaken supercell.", "The conductivity is the lattice's alone, with three-phonon, four-phonon and natural isotope scattering, and is a mean over directions unless one is named. Relaxation times were summed over a mesh of 29,791 wavevectors, except in the three lowest branches, which our own script summed over 6,000 distinct ones that crowd towards Γ. There the three- and four-phonon rates are interpolated, with the three-phonon ones near Γ calculated on meshes two and four times as fine. For longer waves than were calculated, both are taken to fall as the square of the frequency. What the full solution of the Boltzmann equation adds to the relaxation times' result was taken from a mesh of 9,261 wavevectors, and the tunnelling between branches was added."], "known_error": "This method missed our pass mark against measurements at 300 K. For 11 impurities that give few free carriers, r²SCAN's added thermal resistivity is typically off by a factor of 1.6, either way, where the mark was 1.5. The worst three are off by 2.5 to 3, and the conductivity itself typically by 22%. Of 21 pairs of their samples that differ clearly, 15 are in the right order. A twelfth impurity gave no result. The change in the force constants is cut off beyond the nearest atoms, in every method alike. Against r²SCAN's own forces for a frozen sound wave, on ten dopants, that put the bonds' part of the scattering off by about 10% in the middle of the acoustic band, and by a typical factor of 1.5 (2.7 at worst) at the lowest frequencies tested, either way. Against published calculations of 12 defects, r²SCAN's added resistivity is within 40% for nine. For three shallow dopants it's about two to four times smaller than theirs, which we haven't explained."}, "results": {"r²SCAN": {"mean_conductivity_at_300_K_W_per_m_K": {"pure": 128, "1e17 per cm³": 127, "1e18 per cm³": 123, "1e19 per cm³": 95.7, "1e20 per cm³": 45.3, "1e21 per cm³": 16.4}, "defects_per_cm3_that_lower_it_by": {"a tenth": 2.8e+18, "half": 4.1e+19}, "with_1e20_defects_per_cm3": {"fall_at_300_K_percent": 65, "added_thermal_resistivity_at_300_K_m_K_per_kW": 14, "conductivity_at_300_K_with_part_of_the_scattering_W_per_m_K": {"the change of mass alone": 91.8, "the change of the bonds alone": 42.9}, "other_conductivities_W_per_m_K": {"at 200 K": {"pure": 194, "with_defects": 62.6}, "at 400 K": {"pure": 95.0, "with_defects": 37.1}, "at 600 K": {"pure": 61.1, "with_defects": 28.1}, "with boundaries that limit free paths to 20 nm, at 300 K": {"pure": 10.5, "with_defects": 7.51}, "with boundaries that limit free paths to 100 nm, at 300 K": {"pure": 29.5, "with_defects": 14.8}, "with boundaries that limit free paths to 1000 nm, at 300 K": {"pure": 73.1, "with_defects": 25.4}}, "below_which_half_of_the_heat_is_carried_by_relaxation_times_at_300_K": {"frequency_THz": {"pure": 2.1}, "free_path_nm": {"pure": 780}}, "mean_scattering_rates_of_phonons_at_300_K_per_ns": {"0.5 THz": {"by_the_defects": 0.059, "by_their_mass_alone": 0.0042, "by_their_bonds_alone": 0.055, "in_the_pure_crystal": 0.74}, "1 THz": {"by_the_defects": 1.0, "by_their_mass_alone": 0.068, "by_their_bonds_alone": 0.98, "in_the_pure_crystal": 1.9}, "1.5 THz": {"by_the_defects": 6.4, "by_their_mass_alone": 0.35, "by_their_bonds_alone": 7.1, "in_the_pure_crystal": 2.6}, "2 THz": {"by_the_defects": 35, "by_their_mass_alone": 1.2, "by_their_bonds_alone": 120, "in_the_pure_crystal": 4.0}, "3 THz": {"by_the_defects": 100, "by_their_mass_alone": 11, "by_their_bonds_alone": 110, "in_the_pure_crystal": 22}, "4 THz": {"by_the_defects": 74, "by_their_mass_alone": 45, "by_their_bonds_alone": 83, "in_the_pure_crystal": 33}}}, "lowest_resonance": "none up to 4.8 THz, below which over 90% of the pure crystal's heat is carried", "the_guest's_neighbours": [{"to": "1 Si", "distance_Å": 2.49, "stretching_constant_eV_per_Å2": 6.7}, {"to": "3 Si", "distance_Å": 2.57, "stretching_constant_eV_per_Å2": 3.8}], "Ge's_neighbours_in_the_pure_crystal": [{"to": "4 Si", "distance_Å": 2.4, "stretching_constant_eV_per_Å2": 7.3}], "principal_stiffnesses_against_moving_that_atom_alone_eV_per_Å2": {"Mg": [5.7, 5.7, 8.5], "Ge in the pure crystal": [12.7, 12.7, 12.7]}}, "HSE06": {"mean_conductivity_at_300_K_W_per_m_K": {"pure": 133, "1e17 per cm³": 133, "1e18 per cm³": 128, "1e19 per cm³": 98.7, "1e20 per cm³": 47.5, "1e21 per cm³": 17.5}, "defects_per_cm3_that_lower_it_by": {"a tenth": 2.6e+18, "half": 4.1e+19}, "with_1e20_defects_per_cm3": {"fall_at_300_K_percent": 64, "added_thermal_resistivity_at_300_K_m_K_per_kW": 14, "conductivity_at_300_K_with_part_of_the_scattering_W_per_m_K": {"the change of mass alone": 95.5, "the change of the bonds alone": 44.4}, "other_conductivities_W_per_m_K": {"at 200 K": {"pure": 203, "with_defects": 66.3}, "at 400 K": {"pure": 99.5, "with_defects": 38.8}, "at 600 K": {"pure": 64.4, "with_defects": 29.4}, "with boundaries that limit free paths to 20 nm, at 300 K": {"pure": 10.7, "with_defects": 7.69}, "with boundaries that limit free paths to 100 nm, at 300 K": {"pure": 30.5, "with_defects": 15.2}, "with boundaries that limit free paths to 1000 nm, at 300 K": {"pure": 75.5, "with_defects": 26.0}}, "below_which_half_of_the_heat_is_carried_by_relaxation_times_at_300_K": {"frequency_THz": {"pure": 2.2}, "free_path_nm": {"pure": 810}}, "mean_scattering_rates_of_phonons_at_300_K_per_ns": {"0.5 THz": {"by_the_defects": 0.057, "by_their_mass_alone": 0.0041, "by_their_bonds_alone": 0.053, "in_the_pure_crystal": 0.68}, "1 THz": {"by_the_defects": 1.0, "by_their_mass_alone": 0.066, "by_their_bonds_alone": 0.97, "in_the_pure_crystal": 1.9}, "1.5 THz": {"by_the_defects": 6.4, "by_their_mass_alone": 0.34, "by_their_bonds_alone": 7.5, "in_the_pure_crystal": 2.6}, "2 THz": {"by_the_defects": 40, "by_their_mass_alone": 1.2, "by_their_bonds_alone": 170, "in_the_pure_crystal": 3.8}, "3 THz": {"by_the_defects": 110, "by_their_mass_alone": 11, "by_their_bonds_alone": 110, "in_the_pure_crystal": 22}, "4 THz": {"by_the_defects": 74, "by_their_mass_alone": 45, "by_their_bonds_alone": 85, "in_the_pure_crystal": 30}}}, "lowest_resonance": {"frequency_THz": 2.4}, "the_guest's_neighbours": [{"to": "1 Si", "distance_Å": 2.54, "stretching_constant_eV_per_Å2": 5.6}, {"to": "3 Si", "distance_Å": 2.56, "stretching_constant_eV_per_Å2": 4.3}], "Ge's_neighbours_in_the_pure_crystal": [{"to": "4 Si", "distance_Å": 2.4, "stretching_constant_eV_per_Å2": 7.7}], "principal_stiffnesses_against_moving_that_atom_alone_eV_per_Å2": {"Mg": [5.2, 5.2, 8.5], "Ge in the pure crystal": [13.1, 13.1, 13.1]}}, "PBEsol": {"mean_conductivity_at_300_K_W_per_m_K": {"pure": 107, "1e17 per cm³": 107, "1e18 per cm³": 103, "1e19 per cm³": 80.1, "1e20 per cm³": 39.7, "1e21 per cm³": 14.8}, "defects_per_cm3_that_lower_it_by": {"a tenth": 2.7e+18, "half": 4.4e+19}, "with_1e20_defects_per_cm3": {"fall_at_300_K_percent": 63, "added_thermal_resistivity_at_300_K_m_K_per_kW": 16, "conductivity_at_300_K_with_part_of_the_scattering_W_per_m_K": {"the change of mass alone": 79.8, "the change of the bonds alone": 38.3}, "other_conductivities_W_per_m_K": {"at 200 K": {"pure": 168, "with_defects": 55.3}, "at 400 K": {"pure": 77.5, "with_defects": 32.1}, "at 600 K": {"pure": 48.1, "with_defects": 23.8}, "with boundaries that limit free paths to 20 nm, at 300 K": {"pure": 9.7, "with_defects": 6.82}, "with boundaries that limit free paths to 100 nm, at 300 K": {"pure": 26.1, "with_defects": 13.0}, "with boundaries that limit free paths to 1000 nm, at 300 K": {"pure": 61.0, "with_defects": 21.9}}, "below_which_half_of_the_heat_is_carried_by_relaxation_times_at_300_K": {"frequency_THz": {"pure": 1.9}, "free_path_nm": {"pure": 840}}, "mean_scattering_rates_of_phonons_at_300_K_per_ns": {"0.5 THz": {"by_the_defects": 0.09, "by_their_mass_alone": 0.0052, "by_their_bonds_alone": 0.086, "in_the_pure_crystal": 0.9}, "1 THz": {"by_the_defects": 1.6, "by_their_mass_alone": 0.085, "by_their_bonds_alone": 1.6, "in_the_pure_crystal": 2.1}, "1.5 THz": {"by_the_defects": 12, "by_their_mass_alone": 0.45, "by_their_bonds_alone": 18, "in_the_pure_crystal": 2.7}, "2 THz": {"by_the_defects": 100, "by_their_mass_alone": 1.9, "by_their_bonds_alone": 150, "in_the_pure_crystal": 7.5}, "3 THz": {"by_the_defects": 84, "by_their_mass_alone": 21, "by_their_bonds_alone": 86, "in_the_pure_crystal": 34}, "4 THz": {"by_the_defects": 78, "by_their_mass_alone": 51, "by_their_bonds_alone": 80, "in_the_pure_crystal": 35}}}, "lowest_resonance": {"frequency_THz": 2.4}, "the_guest's_neighbours": [{"to": "3 Si", "distance_Å": 2.53, "stretching_constant_eV_per_Å2": 4.8}, {"to": "1 Si", "distance_Å": 2.55, "stretching_constant_eV_per_Å2": 5.2}], "Ge's_neighbours_in_the_pure_crystal": [{"to": "4 Si", "distance_Å": 2.41, "stretching_constant_eV_per_Å2": 7.2}], "principal_stiffnesses_against_moving_that_atom_alone_eV_per_Å2": {"Mg": [5.8, 5.8, 7.9], "Ge in the pure crystal": [12.0, 12.0, 12.0]}}}, "agreement": "At 300 K, 1e20 of these defects per cm³ lower the mean conductivity by 65% in r²SCAN, 64% in HSE06 and 63% in PBEsol. So the methods agree closely on the added resistivity, whose largest value is 1.17 times the smallest. Beside that of the Ge that it replaces, the guest's mean stiffness is 48% lower in r²SCAN, 52% lower in HSE06 and 46% lower in PBEsol. In every method the change of the bonds alone scatters more than that of mass. The lowest resonance is at 2.4 THz in HSE06 and 2.4 THz in PBEsol, but r²SCAN has none in the range that was searched.", "structure": {"host": {"cell_in_Å": {"r²SCAN": {"a": 5.553}, "HSE06": {"a": 5.546}, "PBEsol": {"a": 5.56}}, "sites_in_r²SCAN": [["Ge", "4a", 0.0, 0.0, 0.0], ["Si", "4c", 0.25, 0.25, 0.25]], "starting_structure": "a calculated one from the Materials Project"}, "the_guest's_place_in_r²SCAN_as_fractions_of_the_cell": [0.0, 0.0, 0.0], "nearby_atoms_in_r²SCAN_in_Å_from_the_guest_with_x_along_a_and_y_in_the_plane_of_a_and_b": [["Mg", 0.0, 0.0, 0.0], ["Si", -1.44, -1.44, 1.44], ["Si", 1.5, 1.5, 1.46], ["Si", -1.46, 1.5, -1.5], ["Si", 1.5, -1.46, -1.5], ["Ge", -2.79, 0.0, -2.79], ["Ge", 2.79, 0.0, 2.79], ["Ge", 2.79, -2.79, 0.0], ["Ge", 0.0, -2.79, -2.79], ["Ge", -2.79, 2.79, 0.0], ["Ge", 0.0, 2.79, 2.79], ["Ge", -2.8, -2.8, 0.04], ["Ge", -0.04, -2.8, 2.8], ["Ge", -2.8, -0.04, 2.8], ["Ge", 2.81, 2.82, 0.0], ["Ge", 0.0, 2.82, -2.82], ["Ge", 2.81, 0.0, -2.82]]}, "notes": {"on all the methods": ["These values are for this defect alone, spread at random, with no clusters or precipitates. The higher concentrations may be far more than the crystal can dissolve.", "Scattering by the defect's spin, or by its hopping between equivalent distortions, is left out.", "Spin–orbit coupling is left out.", "In r²SCAN, the added resistivity at 1e20 per cm³ changes by 1.4% without the finest mesh of wavevectors, by relaxation times, and by 14% if the second neighbours' own force constants come from the strain alone.", "The real material's atoms are disordered, which scatters phonons strongly. This ordered model conducts much better, so a defect lowers its conductivity by a larger share.", "The pure crystal's own force constants and scattering rates were calculated once beforehand, in 105 core-hours, which the runs below leave out."], "on r²SCAN": ["Its highest filled level lies only 0.39 eV below the lowest empty one of that spin. The force constants are sensitive to that gap, and phonons may also scatter by exciting the electrons, which is left out."]}, "run_times": ["r²SCAN relaxation in VASP, 2 runs (64 to 216 atoms): 489 to 1,428 s each on 32 vCPUs (Intel Xeon).", "r²SCAN relaxation in VASP (64 atoms): 141 s on 16 vCPUs (AMD EPYC).", "r²SCAN force constants in VASP, 2 runs (64 atoms): 244 to 1,026 s each on 16 vCPUs (AMD EPYC, Intel Xeon).", "the change in the force constants, and the supercell's stability, 4 runs: 1 to 2 s each on 4 vCPUs (AMD EPYC, Intel Xeon).", "r²SCAN force constants in VASP, 3 runs (216 atoms): 2,777 to 3,592 s each on 32 vCPUs (AMD EPYC).", "the T-matrix, and the Boltzmann equation in phono3py, 3 runs: 436 to 495 s each on 16 vCPUs (AMD EPYC, Intel Xeon).", "the scattering's phase shifts, for any resonances, 3 runs: 103 to 118 s each on 16 vCPUs (AMD EPYC).", "HSE06 relaxation in VASP (64 atoms): 591 s on 16 vCPUs (AMD EPYC).", "HSE06 single point, with the orbitals' phases, in VASP (64 atoms): 285 s on 16 vCPUs (Intel Xeon).", "HSE06 force constants in VASP, 3 runs (64 atoms): 1,077 to 1,585 s each on 16 vCPUs (AMD EPYC).", "PBEsol relaxation in VASP (64 atoms): 123 s on 16 vCPUs (Intel Xeon).", "PBEsol force constants in VASP (64 atoms): 406 s on 16 vCPUs (AMD EPYC)."]}